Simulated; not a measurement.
{"formula": "LaYMo2O8", "space_group": "I-4", "property": "altermagnetism and spin splitting", "method": {"name": "r²SCAN+U (U = 2.7 eV on Mo)", "program": "dft", "known_error": "Its classing of a given order agreed with a second analysis for all 137 antiferromagnets in our tests, so it is as sure as the calculated order and structure."}, "notes": ["These values belong to the calculated collinear order, which may well not be the real one, and another order would have others.", "The remaining notes are on the crystal's structure and ground state.", "The gap in r²SCAN+U may be too narrow, but a U on Mo or W can also open a gap in a crystal that is really a metal.", "r²SCAN+U can choose the wrong magnetic order, or give one to a crystal that really has none.", "A U can give moments to a compound with one d electron that really has none, as it does the metal SrVO₃, and VO₂, whose ions really pair."], "values": {"is_altermagnet": false, "largest_spin_moment_within_a_sphere_μB": 0.47}, "structure": {"cell": {"a": 5.304, "c": 11.351}, "sites": [["La", "2a", 0, 0, 0], ["Y", "2c", 0, 0.5, 0.25], ["Mo", "2b", 0, 0, 0.5], ["Mo", "2d", 0, 0.5, 0.75], ["O", "8g", 0.1529, 0.2577, 0.4166], ["O", "8g", 0.1742, 0.7509, 0.8281]], "relaxed_in": "r²SCAN+U (U = 2.7 eV on Mo)", "starting_structure": "a calculated one from the Alexandria database"}, "ground_state": {"method": "r²SCAN+U", "program": "dft", "energy_above_hull_meV_per_atom": 35, "magnetic_order": "antiferromagnetic"}, "notes_on_the_results": {"notes": ["In the calculated order, spins are opposed in 1/4 of the Mo1–Mo2 pairs at 3.88 Å and in half of the Mo1–Mo1 pairs at 5.30 Å. An element's sites are numbered as they come in the structure. The real crystal's pattern can be another.", "It isn't an altermagnet, since a translation takes one spin's atoms to the other's, which makes the two spins' bands the same at every k-point. None of the orders that were searched is one."]}}